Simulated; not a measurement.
{"formula": "MgMnSbO6", "space_group": "P-31c", "property": "orbital make-up of the electronic states", "method": {"name": "r²SCAN+U (U = 1.7 eV on Mn), with Löwdin's projections of the states", "program": "our DFT code", "known_error": "In our tests on eleven compounds of Cr to Ni, VASP's U, which acts on other orbitals than our DFT code's, gave the d states 1 to 9 points more of the valence edge, in one made the lowest empty state another band's, and moved the d states' centre up by up to 0.4 eV and the anion's p down by up to 0.6 in the five where those were compared, while another choice of orbitals often changes a share by 10 to 60% of itself."}, "notes": ["Our DFT code projects the states on free atoms' orbitals, made orthogonal by Löwdin's method, and our own script averages over energy, so counts and shares are approximate.", "A shell's centre is the mean energy of the middle 80% of its filled states, over all its element's atoms, and its marks are the means around their 10% and 90% points. Its count includes its share of the bonds, so a formally empty shell has one too.", "What a shell has below the lowest energy that is counted, as in the 2s bands of N, O and F, is left out, so its count can be short.", "Energies are from the Fermi level, and states are counted down to −12 eV, or −17 for Sb 5s. A shell may have gaps between its marks, so its centre is a mean and needn't be a level. Weight in a distant band can pull a mark far out, and the centre too.", "The U lowers the filled states of the shell that it acts on and raises the empty ones, so these figures depend on its size.", "Densities of states are of both spins, and are converged to about 5%, except beside narrow peaks and in dips. Those at the Fermi level are averaged over about 0.1 eV, so beside a steep edge they take in its tail.", "The rest of the states lies in shells that aren't named, such as most elements' outer s, or in no orbital, as between the atoms. Most metals' empty p shells aren't projected on, so their neighbours' counts and shares take in part of that weight.", "These states are calculated without spin–orbit coupling, which would split Sb 5p.", "The remaining notes are on the crystal's structure and ground state.", "r²SCAN+U can choose the wrong magnetic order, or give one to a crystal that really has none."], "caution": "The crystal's structure or ground state is in some doubt; see the notes after the results.", "structure": {"cell": {"a": 5.049, "c": 8.756}, "sites": [["Mg", "2b", 0, 0, 0], ["Mn", "2c", "1/3", "2/3", 0.25], ["Sb", "2d", "2/3", "1/3", 0.25], ["O", "12i", 0.0133, 0.3585, 0.1319]], "relaxed_in": "r²SCAN+U (U = 1.7 eV on Mn)", "starting_structure": "a calculated one from the Alexandria database"}, "values": {"filled_shells": {"Mn 3d": {"electrons_per_atom": 4.7, "centre_eV": -4.04, "lower_mark_eV": -5.9, "upper_mark_eV": -1.6}, "Sb 5s": {"electrons_per_atom": 0.7, "centre_eV": -7.91, "lower_mark_eV": -8.1, "upper_mark_eV": -5.6}, "Sb 5p": {"electrons_per_atom": 1.0, "centre_eV": -4.72, "lower_mark_eV": -5.8, "upper_mark_eV": -2.5}, "O 2p": {"electrons_per_atom": 5.0, "centre_eV": -2.72, "lower_mark_eV": -5.5, "upper_mark_eV": -0.8}}, "states_at_the_fermi_level_per_eV_per_atom": 0.48, "mean_states_per_eV_per_atom_in_ranges_from_the_fermi_level": {"−1.5 to 0 eV": 0.64, "−0.3 to 0 eV": 0.37, "0 to 0.3 eV": 0.37, "0 to 1.5 eV": 0.074}, "shares_at_the_fermi_level_percent": {"O 2p": 93, "Mn 3d": 5, "the rest": 1}, "states_at_the_fermi_level_per_eV_per_atom_of_its_element": {"Mn 3d": 0.21, "Sb 5s": 0.001, "Sb 5p": 0.011, "O 2p": 0.67}}, "ground_state": {"method": "r²SCAN+U", "program": "our DFT code", "energy_above_hull_meV_per_atom": 150, "magnetic_order": "ferromagnetic"}, "notes_on_the_results": {"notes": ["Within 1.5 eV of the Fermi level the density of states, per eV and atom and averaged over about 0.1 eV, is highest (1.04) at the lower end of that range. Within 1.5 eV of the Fermi level it is lowest (0.000) at +1.45 eV.", "The remaining notes are on the crystal's structure and ground state.", "The electrons with a U may settle in several states, and this is the lowest that a search found in this cell.", "The crystal comes out as a metal with its U, which suits insulators: a U favours moments, and an order of charges or orbitals that would open a gap can be missed."]}, "run_times": {"this_property": ["Our DFT code, r²SCAN+U single point with density of states (18 atoms, 256 k-points, 1,800-point k-mesh for the density of states, spin-polarised): 42 s on 16 vCPUs (AMD EPYC)."]}}